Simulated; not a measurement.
{"formula": "Mg2Pb", "space_group": "Fm-3m", "property": "sound speeds, the Debye temperature, and rough estimates of the thermal conductivity", "method": {"name": "Christoffel's equation for sound, starting from the crystal as relaxed in SCAN", "program": "VASP 6.6.1", "run_in": "SCAN", "by_quantity": ["Debye temperature, longitudinal speed of sound, transverse speed of sound: SCAN, from the elastic constants"], "in_general": "The elastic constants, from strained cells in the ground state's own method, give the speeds and the Debye temperature. Cahill's model gives the conductivity of a glass, and Slack's formula a rough one for the crystal, with no scattering calculated and the anharmonicity guessed from Poisson's ratio. In our test on 51 measured crystals, with r²SCAN's elastic constants, Slack's was typically off by a factor of 2.6, either way. The ground state's own program gives the stresses. Our own scripts fit the elastic constants to them, and apply the published formulas."}, "values": {"longitudinal_sound_speed_of_a_polycrystal_in_km/s": 3.89, "shear_sound_speed_of_a_polycrystal_in_km/s": 2.35, "Debye_mean_of_the_sound_speeds_in_km/s": 2.6, "highest_sound_speed_in_any_direction_in_km/s": 3.97, "lowest_sound_speed_in_any_direction_in_km/s": 2.2, "acoustic_impedance_of_a_polycrystal_in_MRayl": 20.8, "Debye_temperature_from_the_elastic_constants_in_K": 260, "least_lattice_thermal_conductivity_at_300_K_by_Cahill's_model_in_W/(m_K)": 0.52, "lattice_thermal_conductivity_at_300_K_by_Slack's_formula_in_W/(m_K)": null}, "structure": {"cell": {"a": 6.819}, "sites": [["Mg", "8c", 0.25, 0.25, 0.25], ["Pb", "4a", 0, 0, 0]], "relaxed_in": "SCAN", "starting_structure": "a measured one from the Crystallography Open Database"}, "notes_on_the_results": {"notes": ["Sound, from the elastic constants by VASP's SCAN: in a polycrystal 3.89 km/s lengthwise and 2.35 in shear, from a bulk modulus of 41.5 GPa, a shear modulus of 29.6 GPa and a density of 5.36 g/cm³. Its acoustic impedance is 20.8 MRayl.", "The three waves' speeds in km/s are 3.77, 2.46 and 2.46 along a. Over all directions they range from 2.20 to 3.97.", "Debye temperature: 260 K, from a mean speed of 2.60 km/s, which is over the single crystal's directions and weights the slowest waves most.", "Cahill's model gives 0.52 W/(m K) at 300 K for the conductivity that its lattice would have as a glass, which is roughly the least that it could have.", "In SCAN it is a metal, whose electrons carry and scatter heat, so Slack's estimate is left out."]}, "run_times": {"this_calculation": ["The learned potential PET-OMat, finite-difference Hessian to precondition DFT's relaxation, 2 runs (3 atoms): 14 s each on 4 vCPUs (AMD EPYC).", "VASP, SCAN relaxation in a fixed cell for the elastic constants, 2 runs (3 atoms, 15×15×15 k-mesh, 3 steps): 5.0 to 6.9 min each on 16 vCPUs (AMD EPYC).", "Together these used 3.2 vCPU-hours."]}}